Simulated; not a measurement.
{"formula": "CuVO3F", "space_group": "P-1", "property": "electronic permittivity and Born charges", "method": {"name": "HSE06 perturbation theory, with the ions held, on the structure from r²SCAN, in its magnetic order", "program": "dft", "known_error": "In our tests of HSE06 on 15 magnetic insulators, beside four in which it gave no value or didn't finish, the electronic permittivity was typically 6% from the measured one, and no crystal's mean error was much over 10%, except in two compounds of Eu, whose values were 20 and 51% too high."}, "notes": ["The indices and the reflectance, at normal incidence, hold well below the gap and above the vibrations, and the polarisability is by Clausius and Mossotti's relation. A single permittivity is a mean over directions, and the single index and the reflectance follow from the mean electronic permittivity. The principal indices are listed lowest first, and the birefringence is their spread.", "Tensors have x along a and y in the plane of a and b, and a Born tensor is that of the atom at its site's listed position, with a row for each direction of the field. An element's sites are numbered in the structure's order.", "The structure's stability wasn't tested in HSE06.", "The remaining notes are on the crystal's structure and ground state.", "r²SCAN can choose the wrong magnetic order, or give one to a crystal that really has none."], "caution": "Some of these results are doubtful; see the notes after them.", "structure": {"cell": {"a": 3.514, "b": 6.377, "c": 6.368, "alpha": 67.47, "beta": 87.75, "gamma": 83.04}, "sites": [["Cu", "2i", 0.2161, 0.3448, 0.2054], ["V", "2i", 0.2419, 0.1676, 0.7871], ["O", "2i", 0.1869, 0.3941, 0.887], ["O", "2i", 0.2224, 0.3075, 0.513], ["O", "2i", 0.2527, 0.9157, 0.1448], ["F", "2i", 0.312, 0.8576, 0.7415]], "relaxed_in": "r²SCAN", "starting_structure": "a calculated one from the Open Quantum Materials Database"}, "values": {"electronic_permittivity": 4.92, "refractive_index": 2.22, "principal_refractive_indices": [2.029, 2.267, 2.344], "birefringence": 0.315, "reflectance_below_the_gap": 0.143, "electronic_polarisability_Å3_per_formula_unit": 8.84, "electronic_permittivity_tensor": [[5.36, -0.34, 0.21], [-0.34, 4.41, 0.35], [0.21, 0.35, 4.98]], "born_charges_e": [{"site": "Cu", "mean": 2.44, "tensor": [[2.08, -0.27, 0.18], [-0.36, 2.45, 0.24], [0.13, 0.34, 2.78]]}, {"site": "V", "mean": 5.92, "tensor": [[7.81, -0.45, 0.22], [-0.18, 4.96, 0.39], [0.27, 0.51, 4.99]]}, {"site": "O1", "mean": -2.19, "tensor": [[-1.36, 0.31, 0.01], [0.22, -3.53, -0.97], [-0.11, -0.99, -1.69]]}, {"site": "O2", "mean": -1.69, "tensor": [[-0.7, 0, -0.19], [0, -0.56, -0.19], [-0.12, 0.11, -3.8]]}, {"site": "O3", "mean": -3.05, "tensor": [[-6.4, 0.19, -0.16], [0.2, -1.23, 0.57], [-0.22, 0.4, -1.52]]}, {"site": "F", "mean": -1.43, "tensor": [[-1.43, 0.22, -0.05], [0.13, -2.1, -0.04], [0.04, -0.37, -0.77]]}]}, "ground_state": {"method": "r²SCAN", "program": "dft", "energy_above_hull_meV_per_atom": 0, "magnetic_order": "antiferromagnetic"}, "notes_on_the_results": {"notes": ["Where the gap without exact exchange is narrow or closed, as it is here, HSE06's electronic permittivity can be far off.", "The remaining notes are on the crystal's structure and ground state.", "Without a U, the gap in r²SCAN of a compound with moments on an open d shell can be several times too narrow."]}, "run_times": {"this_property": ["HSE06 single point (12 atoms, 60 k-points, spin-polarised): 43 s on 16 vCPUs (AMD EPYC).", "HSE06 DFPT permittivity and Born charges with their ground state (12 atoms, 60 k-points, further k-points of its own for the field's response, spin-polarised): 5.9 min on 32 vCPUs (AMD EPYC).", "Together these used 3.3 vCPU-hours."]}}